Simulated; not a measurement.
{"title": "The residual resistivity of Pd2Al3 (D513) with a long-range order of 0.75", "composition, at.%": {"Al": 60.0, "Pd": 40.0}, "the perfect crystal": "Pd2Al3 (D513), P-3m1 (164)", "series": ["The residual resistivity of Pd2Al3 (D513) as it loses its order", "The residual resistivity of aluminides with a long-range order of about 0.75"], "method": "The Kubo–Greenwood formula, summed by our own script on the levels and velocities of plane-wave PAW DFT in VASP 6.6.1, in r²SCAN, PBEsol and LDA, all on structures that PBEsol relaxed at 400 eV on 2×2×2 k-points. Each method has one self-consistent run on each cell, on 8 other inequivalent k-points, at 400 eV, with a Gaussian smearing of 0.1 eV and the PBE PAW datasets Al and Pd. These cells have no spin, since PBEsol, begun with parallel moments, had kept none over 0.15 μB by the end of its relaxation, though its iterations can lose weak ones. A periodic cell conducts perfectly by itself, so each one's conductivity, as a mean over directions, was summed with an added scattering rate η of 0.1 to 0.5 eV (a Lorentzian's half width), and fitted to 1/(ρ + aη) + cη. The result is the cells' mean ρ, and the extrapolation is our own. The atoms are at rest, so it leaves out phonons, as well as grain boundaries, surfaces, spin–orbit coupling and localisation beyond the cell.", "structures found by": "Three supercells of different shapes each had 120 Al and 80 Pd sites. In each, 12 random atoms of each element swapped places. The long-range order is 1 less the shares of each element's sites that hold the other, so that 0 is random. Each cell was shaken and relaxed on the learned potential PET-MAD, and PBEsol then relaxed its atoms and its cell. The disorder is frozen in, and wasn't annealed. We didn't calculate whether the crystal would hold so much, or would hold it in this form, so a real film may instead have other defects, clusters or a second phase.", "our tests": "We compared about 680 of our results with about 3 defects for each 100 sites, in PBEsol, with the dilute limit by another method and program, which they needn't match exactly. In hosts with ample carriers, about 530 defects with no spin gave a median of 0.99 times that limit, with four fifths between 0.78 and 1.22 times, and all between 0.3 and 2.5. Another 70 weak scatterers, whose limit is under 5 µΩ·cm, gave 0.8 to 2.3 times, and 34 that were run with spin 0.2 to 1.9. In semimetals and other hosts with few carriers, 46 gave 0.1 to 3.3 times. That leaves out the cases that we call unresolved and ten whose guests lay in another place, and no larger amount was compared. The functionals share these errors, so their spread is no bound on them.", "lab check": "This method narrowly passed its lab check on crystals. r²SCAN (or PBEsol, for three with moments) was off by a factor of 1.32 on average, where our limit for passing is 1.35, against the measured residual resistivities of 21 crystals with 2 to 26% of vacancies or solutes. It gave 0.6 to 1.3 times the measured value, but 3.5 times for one nitride whose perfect crystal is unstable. It put in the right order all ten pairs that differ only in amount, and whose measured values differ by over 20%. None had interstitials or exchanged atoms, and none was of NiAl, TiN, Ru, Mo, Rh or Ir.", "results": {"r²SCAN": {"the residual resistivity, in µΩ·cm": 67.9, "the same from each cell alone, µΩ·cm": [63.4, 67.3, 73.0], "the same from η of 0.2 to 0.6 eV, µΩ·cm": 70.3, "the same for the perfect crystal, which should give zero, µΩ·cm": 0.5, "states at the Fermi level, per eV and atom": 0.26, "the perfect crystal's states there": 0.23, "energy over the perfect crystal, eV per atom": 0.143}, "PBEsol": {"the residual resistivity, in µΩ·cm": 63.6, "the same from each cell alone, µΩ·cm": [60.2, 62.0, 68.5], "the same from η of 0.2 to 0.6 eV, µΩ·cm": 66.2, "the same for the perfect crystal, which should give zero, µΩ·cm": 0.6, "states at the Fermi level, per eV and atom": 0.28, "the perfect crystal's states there": 0.26, "energy over the perfect crystal, eV per atom": 0.135}, "LDA": {"the residual resistivity, in µΩ·cm": 63.8, "the same from each cell alone, µΩ·cm": [60.4, 61.9, 69.0], "the same from η of 0.2 to 0.6 eV, µΩ·cm": 66.4, "the same for the perfect crystal, which should give zero, µΩ·cm": 0.6, "states at the Fermi level, per eV and atom": 0.28, "the perfect crystal's states there": 0.25, "energy over the perfect crystal, eV per atom": 0.14}}, "the methods' range, as % of their mean": 7, "each element's rough share of the states at the Fermi level within the atoms' spheres, in r²SCAN, %": {"Al": 22, "Pd": 78}, "the relaxed cells, in PBEsol": {"density, g/cm³": 6.09, "the perfect crystal's density, g/cm³": 6.18, "swelling over the perfect crystal with as many sites, % by volume (unsure by 0.5 points or more)": 1.4, "the largest principal strain of any cell against the perfect crystal, at equal volumes, % (unsure by up to 2 points)": 0.6, "rms move of the atoms from their sites, Å": 0.36, "shortest and typical distance from an atom of the first element to the nearest of the second, Å": {"Pd–Pd": [2.62, 2.81], "Pd–Al": [2.38, 2.48], "Al–Al": [2.53, 2.77]}}, "the first cell": {"vectors, Å": [[-6.34, 10.98, 5.155], [12.683, 7.322, -0.002], [-2.12, 3.677, -15.51]], "atoms, Å": [["Al", 4.24, 21.96, -10.34], ["Al", -2.09, 6.09, -12.22], ["Al", 0.01, 4.93, -13.74], ["Al", 0.26, 4.77, -11.1], ["Al", 10.56, 11.01, -10.14], ["Al", -2.23, 6.18, -7.13], ["Al", -0.13, 4.95, -8.37], ["Al", 10.58, 10.8, -5.14], ["Al", -2.13, 6.09, -1.82], ["Al", 0.04, 4.75, -3.24], ["Al", -2.05, 6.14, -4.46], ["Al", -2.08, 3.69, -0.03], ["Al", -4.09, 9.94, -12.14], ["Al", -2.15, 8.56, -13.7], ["Al", 8.33, 14.59, -10.66], ["Al", -4.23, 9.84, -7.0], ["Al", -2.15, 8.68, -8.6], ["Al", 8.41, 14.67, -5.37], ["Al", -4.13, 9.93, -1.82], ["Al", -1.83, 8.78, -3.27], ["Al", 8.34, 14.54, -0.1], ["Al", -4.29, 9.76, 3.31], ["Al", -2.11, 8.67, 1.75], ["Al", -6.34, 11.03, -10.35], ["Al", -6.2, 13.31, -7.2], ["Al", -4.01, 12.09, -8.62], ["Al", -6.09, 10.85, -4.94], ["Al", 0.07, 2.33, -6.97], ["Al", -6.27, 13.39, -4.54], ["Al", -6.35, 11.04, 0.27], ["Al", -0.1, 2.22, -1.88], ["Al", -4.0, 12.11, 1.81], ["Al", 2.13, 3.6, -5.27], ["Al", 2.17, 6.12, -1.8], ["Al", 4.36, 4.84, -3.28], ["Al", 2.13, 6.21, -4.45], ["Al", 2.1, 3.67, -0.09], ["Al", -0.16, 9.86, -12.12], ["Al", 1.99, 8.63, -13.73], ["Al", -0.03, 7.45, -10.22], ["Al", -0.14, 9.93, -7.12], ["Al", 2.36, 8.52, -8.71], ["Al", 2.19, 8.56, -5.98], ["Al", -0.02, 7.37, -5.69], ["Al", 1.94, 8.76, -3.18], ["Al", -0.02, 7.41, -0.16], ["Al", -2.14, 13.22, -12.11], ["Al", 2.22, 8.48, 1.82], ["Al", -2.08, 13.44, -7.06], ["Al", 0.02, 12.28, -8.56], ["Al", -2.14, 11.05, -5.17], ["Al", -2.23, 12.93, -1.83], ["Al", -0.03, 11.9, -3.3], ["Al", -2.05, 13.43, 3.33], ["Al", -0.18, 12.11, 1.75], ["Al", -4.17, 14.7, -10.2], ["Al", 2.35, 6.34, -12.3], ["Al", -2.42, 15.77, -5.7], ["Al", -4.07, 14.57, -3.82], ["Al", 2.18, 6.04, -7.16], ["Al", -1.68, 15.68, -3.08], ["Al", 4.21, 7.3, -15.35], ["Al", 4.2, 9.6, -12.23], ["Al", 6.39, 8.57, -13.67], ["Al", 6.08, 8.55, -8.54], ["Al", 4.42, 7.42, -5.43], ["Al", 4.15, 10.01, -1.94], ["Al", 6.3, 8.61, -3.37], ["Al", 6.35, 8.78, -0.73], ["Al", 4.24, 7.3, 0.18], ["Al", 2.21, 13.45, -12.2], ["Al", 4.44, 12.26, -13.53], ["Al", 2.14, 11.02, -10.4], ["Al", 2.19, 13.5, -7.13], ["Al", 4.28, 12.03, -8.48], ["Al", 2.3, 11.05, -5.37], ["Al", 2.24, 13.41, -1.78], ["Al", 2.1, 13.45, -4.42], ["Al", 2.05, 10.94, -0.18], ["Al", 2.03, 13.43, 3.43], ["Al", 4.25, 12.23, 1.93], ["Al", 0.04, 14.76, -10.19], ["Al", -0.16, 17.14, -6.97], ["Al", 2.09, 15.9, -8.59], ["Al", -0.01, 14.71, -5.46], ["Al", 6.53, 6.21, -6.94], ["Al", 2.15, 15.94, -3.3], ["Al", 0.03, 14.72, -0.09], ["Al", 6.36, 6.14, -1.8], ["Al", 1.88, 15.79, 1.86], ["Al", 8.49, 7.44, -5.03], ["Al", 8.82, 9.71, -2.0], ["Al", 8.52, 7.29, 0.16], ["Al", 8.32, 12.37, -13.61], ["Al", 6.37, 11.11, -10.67], ["Al", 6.35, 13.45, -7.04], ["Al", 8.39, 12.21, -8.53], ["Al", 6.18, 11.02, -5.2], ["Al", 6.2, 13.33, -1.86], ["Al", 8.34, 12.18, -3.33], ["Al", 6.41, 11.49, 0.46], ["Al", 6.34, 13.26, 3.25], ["Al", 8.72, 11.99, 1.91], ["Al", 4.36, 14.47, -0.07], ["Al", 4.24, 14.69, -10.36], ["Al", 4.22, 16.88, -7.08], ["Al", 6.42, 15.84, -8.54], ["Al", 4.34, 14.69, -5.06], ["Al", 4.32, 17.06, -1.97], ["Al", 6.49, 15.79, -3.31], ["Al", 4.22, 17.26, 3.41], ["Al", 6.5, 15.68, 1.79], ["Al", 4.22, 16.94, 0.75], ["Al", 2.11, 18.2, -10.31], ["Al", 8.47, 9.79, -12.2], ["Al", 4.23, 19.49, -8.57], ["Al", 4.33, 19.45, -5.94], ["Al", 2.03, 18.27, -5.08], ["Al", 8.44, 9.8, -7.04], ["Al", 4.15, 19.52, -3.29], ["Pd", 0.04, 2.45, 0.78], ["Pd", -2.05, 6.09, -9.59], ["Pd", -0.02, 4.94, -5.85], ["Pd", 0.01, 4.92, -0.81], ["Pd", -2.12, 6.1, 0.84], ["Pd", -2.15, 8.39, -11.19], ["Pd", -4.27, 9.71, -9.55], ["Pd", -2.14, 8.53, -6.02], ["Pd", -4.07, 9.59, -4.32], ["Pd", -2.24, 8.41, -0.83], ["Pd", -4.31, 9.63, 0.79], ["Pd", -4.37, 12.35, -11.18], ["Pd", -6.39, 13.46, -9.59], ["Pd", -4.21, 12.31, -6.08], ["Pd", -4.43, 12.19, -3.34], ["Pd", -4.31, 12.17, -0.64], ["Pd", 0.05, 2.53, -4.35], ["Pd", -4.21, 12.19, 4.3], ["Pd", 4.24, 4.93, -0.8], ["Pd", 2.05, 6.1, 0.82], ["Pd", 1.96, 8.63, -11.25], ["Pd", 0.08, 9.84, -9.51], ["Pd", 0.03, 9.78, -1.88], ["Pd", 0.16, 9.71, -4.69], ["Pd", 2.27, 8.48, -0.76], ["Pd", 0.17, 9.65, 0.92], ["Pd", 0.15, 12.35, -11.18], ["Pd", -2.11, 10.99, -10.66], ["Pd", -2.06, 13.44, -9.57], ["Pd", 0.13, 12.28, -5.94], ["Pd", -1.95, 13.46, -4.38], ["Pd", 0.09, 12.4, -0.85], ["Pd", -2.03, 10.94, 0.1], ["Pd", -2.07, 13.56, 0.78], ["Pd", -2.11, 15.86, -11.17], ["Pd", -2.12, 15.86, -8.15], ["Pd", 2.04, 6.16, -14.76], ["Pd", 1.93, 5.98, -9.64], ["Pd", 4.14, 5.02, -5.84], ["Pd", 6.38, 6.15, 0.77], ["Pd", 6.46, 8.6, -11.17], ["Pd", 4.2, 7.2, -10.65], ["Pd", 4.05, 9.68, -7.07], ["Pd", 4.3, 9.84, -9.77], ["Pd", 6.47, 8.59, -6.02], ["Pd", 4.14, 9.63, -4.35], ["Pd", 4.42, 9.74, 0.75], ["Pd", 4.18, 12.29, -11.09], ["Pd", 2.15, 13.49, -9.57], ["Pd", 4.24, 12.41, -6.05], ["Pd", 4.04, 12.33, -3.35], ["Pd", 4.25, 12.15, -0.64], ["Pd", 2.14, 13.4, 0.89], ["Pd", 2.1, 11.0, 2.59], ["Pd", 0.02, 17.16, -9.51], ["Pd", 2.15, 15.82, -5.94], ["Pd", 0.03, 17.01, -4.3], ["Pd", 2.26, 15.93, -0.74], ["Pd", 6.37, 6.16, -4.33], ["Pd", 2.14, 15.87, 4.37], ["Pd", 10.59, 8.22, -3.36], ["Pd", 8.35, 9.87, -4.42], ["Pd", 10.61, 8.54, -0.61], ["Pd", 6.45, 13.43, -12.29], ["Pd", 8.3, 9.78, 0.48], ["Pd", 8.63, 12.12, -11.13], ["Pd", 6.35, 13.42, -9.53], ["Pd", 8.58, 12.24, -5.95], ["Pd", 6.44, 13.45, -4.41], ["Pd", 8.47, 12.21, -0.87], ["Pd", 6.3, 16.0, -11.14], ["Pd", 4.24, 17.09, -9.53], ["Pd", 6.36, 15.91, -6.01], ["Pd", 4.28, 17.22, -4.5], ["Pd", 6.27, 15.91, -0.8], ["Pd", 4.17, 14.81, 2.55], ["Pd", 4.18, 19.47, -11.21], ["Pd", 8.5, 9.73, -14.67], ["Pd", 8.5, 9.74, -9.55], ["Pd", 10.61, 8.46, -6.05]]}, "run_times": ["relaxations with the learned potential PET-MAD, and not DFT, 4 runs (200 atoms): 21 to 82 s each on 4 vCPUs (Intel Xeon).", "PBEsol test for moments, in VASP, 4 runs (200 atoms): 673 to 1,380 s each on 32 vCPUs (AMD EPYC, Intel Xeon).", "PBEsol relaxation, in VASP, 5 runs (200 atoms): 405 to 3,722 s each on 32 vCPUs (AMD EPYC, Intel Xeon).", "r²SCAN single point with optical matrix elements, in VASP, 6 runs (200 atoms): 1,380 to 2,925 s each on 32 vCPUs (AMD EPYC, Intel Xeon).", "PBEsol single point with optical matrix elements, in VASP, 6 runs (200 atoms): 790 to 1,389 s each on 32 vCPUs (AMD EPYC, Intel Xeon).", "LDA single point with optical matrix elements, in VASP, 6 runs (200 atoms): 982 to 3,985 s each on 32 vCPUs (AMD EPYC, Intel Xeon)."]}